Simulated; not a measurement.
{"series": "dissociative adsorption, as the crystal changes (reaction: SbCl₃(g) → SbCl₂* + Cl*; face: (001)-2×1; cover of the other sites: none; site: whichever two nearby dimer atoms give the lowest path)", "what_changes": "the crystal", "about": "These values are gathered from the members' own records, and the series may have further members that aren't given here. A pair of members is compared in the methods that have both. The methods disagree on it if two put it in opposite orders, each by more than any stated margin, and it's otherwise too close to tell if one is within that margin. Signs are counted likewise. A percentage is null where the mean size is within the margin. Agreement between methods doesn't show that they're right.", "quantities": [{"quantity": "the reaction energy, in eV", "methods_and_checks": ["Plane-wave PAW DFT on slabs in the DFT code, with no zero-point terms. A learned potential proposed the structures, r²SCAN+rVV10 converged them, and any other method is a single point on those. This sort of step missed our check against measurements. Against 3 measured activation energies of hydrides' and HCl's sticking on Si(001) and Ge(001), with zero-point terms added and the lowest of our mechanisms for each, r²SCAN+rVV10 was off by 0.33 eV on average (98% of their mean size), and too low in each. On the same structures the error was 0.26 eV (77%) in HSE06-D3(BJ), 0.21 eV (62%) in rev-vdW-DF2, 0.19 eV (57%) in RPBE. An apparent activation energy of sticking is only a rough measure of the saddle's energy from the gas. RPBE has no dispersion term, so can put a state that dispersion binds, as it does a large adsorbed molecule, far too high. The methods' agreement is therefore also counted without it."], "members": [{"member": "Ge, at whichever two nearby dimer atoms give the lowest path (bare Ge and bare Ge)", "note": "Its own record lists a doubt.", "r²SCAN+rVV10": -2.37, "HSE06-D3(BJ)": -2.61, "rev-vdW-DF2": -2.05, "RPBE": -1.13}, {"member": "Si, at whichever two nearby dimer atoms give the lowest path (bare Si and bare Si)", "r²SCAN+rVV10": -3.16, "HSE06-D3(BJ)": -3.4, "rev-vdW-DF2": -2.94, "RPBE": -1.94}], "agreement": {"margin": 0.03, "all methods but RPBE": {"on_each_member's_sign": {"agree": 2, "disagree": 0}, "on_each_pair's_order": {"agree": 1, "disagree": 0}}, "all methods": {"on_each_member's_sign": {"agree": 2, "disagree": 0}, "on_each_pair's_order": {"agree": 1, "disagree": 0}}, "HSE06-D3(BJ) against r²SCAN+rVV10": {"on_each_member's_sign": {"agree": 2, "disagree": 0}, "on_each_pair's_order": {"agree": 1, "disagree": 0}, "mean_difference": -0.24, "mean_absolute_difference_as_percent_of_the_mean_size": 8.7, "mean_absolute_difference_in_changes_between_members_as_percent_of_their_mean_size": 0.0}, "rev-vdW-DF2 against r²SCAN+rVV10": {"on_each_member's_sign": {"agree": 2, "disagree": 0}, "on_each_pair's_order": {"agree": 1, "disagree": 0}, "mean_difference": 0.27, "mean_absolute_difference_as_percent_of_the_mean_size": 9.8, "mean_absolute_difference_in_changes_between_members_as_percent_of_their_mean_size": 12.7}, "RPBE against r²SCAN+rVV10": {"on_each_member's_sign": {"agree": 2, "disagree": 0}, "on_each_pair's_order": {"agree": 1, "disagree": 0}, "mean_difference": 1.23, "mean_absolute_difference_as_percent_of_the_mean_size": 44.5, "mean_absolute_difference_in_changes_between_members_as_percent_of_their_mean_size": 2.5}}}]}